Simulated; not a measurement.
{"title": "A matched pair for the selective deposition of HfO₂: HfCl₄, with BuSH as the inhibitor, on Cu(111) and on SnO₂", "precursor": "HfCl₄ [hafnium tetrachloride]", "inhibitor": "BuSH [butanethiol]", "co-reactant": "H₂O [water]", "series": ["Selective deposition: HfCl₄ [hafnium tetrachloride], after BuSH [butanethiol], on two surfaces. The first is bare Cu(111), and the second is each member in turn"], "method": "Plane-wave PAW DFT, on periodic slabs. Learned potentials quenched any glass and proposed the poses and paths, and r²SCAN+rVV10 refined the lowest, so it gives the structures, bond lengths and charges. The other functionals' energies are single points on those structures, with hybrids only where the slab has a gap. A lower pose or path may exist, and only a few sorts of first reaction were searched. On a layer those were up to three sorts at what is left of the surface, and one attack on the inhibitor.", "known_errors": "Such calculations failed our test of whether they predict a measured selectivity. A kinetic rule, which we fixed beforehand, turned their energies into a call of growth on one surface, on the other, or with no selectivity. It was right for 22 of 50 published cases (44%), where always saying “no selectivity” is right for 25. Of the 25 selective cases it got 6 and had 3 backwards, and it called 9 of the other 25 selective. Where all the functionals agreed it was right for 19 of 38. On 24 further cases it got 11, as does that same guess. This tests the slabs, the energies and that rule together, and says nothing of any one energy's accuracy. The simpler comparisons of rates that are given here weren't tested themselves, and neither they nor the methods' agreement should be read as a forecast of whether or where a film grows. Each surface is one small, ideal patch, which is taken to stay as it is. A rate is that of the most reactive site that was found, however scarce, so a face with few such sites can seem as reactive as one with many. Steps, grain boundaries, dirt, later reactions, the precursor's decomposition in the gas and the growth of nuclei are left out, so a ratio of first steps' rates isn't a film's selectivity. This method's transition states missed our check against measurements: r²SCAN+rVV10 put 18 of 19, mostly of small molecules on silicon and metals, lower against the gas than experiments do, and was off by 0.38 eV on average (76% of their mean size, or 3.7 decades in a rate at 250 °C), and rev-vdW-DF2 by 0.30 eV (59%). A second check judged r²SCAN+rVV10's mean errors by pass marks that we fixed beforehand. Its measurements are mostly of small molecules, and its desorptions mostly of weakly bound ones, near 200 K. The 55 free-energy barriers to desorption from metals were 22% off, mostly too high, which passes, but is no better than guessing one value for all (rev-vdW-DF2 was 30% off, mostly too low, and misses). Without Au and Ag r²SCAN+rVV10's error is 32%, which would miss. The 31 on bare oxides and graphite were 18% off, which passes (rev-vdW-DF2 was 29% off, and misses). The 20 prefactors of desorption were 1.5 decades off, mostly too high, which only just passes, but is no better than guessing one value for all. The 16 free-energy barriers to a first reaction on metals were 26% off, mostly too low, which misses (rev-vdW-DF2 was 26% off, mostly too low, and misses). The 14 free-energy barriers to a layer's decomposition on metals were 51% off, mostly too high, which misses, and is no better than guessing one value for all (rev-vdW-DF2 was 50% off, and misses). The worst was four times too high, in a perfect layer that left its fragments no free site, and 3 more layers gave no value. The 10 chances that a precursor reacts at a collision were 4.2 decades off, too high in 8, which misses, and is no better than guessing one value for all (rev-vdW-DF2 was 4.0 decades off, too high in 8, and misses). About half of those references are our estimates from the dose that saturates a face, whereas the calculation is for its best site. The 12 chances that H₂ or CH₄ reacts at a collision with a metal were 1.6 decades off, too high in 12, which passes (rev-vdW-DF2 was 1.0 decades off, too high in 10, and passes). The 43 full layers' densities were 27% off, which misses. On metals the outcome was right for 42 of 43 molecules that react on heating, and 18 of 27 that leave whole, which misses. Another 5 of its slowest cases hadn't ended. No rate was checked for a precursor of Mo, Ru or Hf, on a native oxide, or for any precursor on a layer.", "definitions": "Energies are electronic ones, in eV, with no zero-point term. A binding energy, a top and a reaction energy count from the surface and the molecule apart, and are negative where they lie lower. A reaction's top is its highest saddle, or what stands in for one, and its products may lie higher still. Its barrier is that top above the whole molecule's bound state, as it's given. No barrier was searched between that state and the gas or a path's start, so the desorption barrier is taken as the binding's size. A reaction's values are those of the site where its path was followed, and its product may lie lower at another. A table of the fastest reaction's rates takes each method's own fastest at each temperature. But on a layer each reaction's way in from the gas was followed too, and gives the top where it's the harder step. A layer's loss counts from the intact layer, with any co-reactant apart. It's that of one of the better-held molecules, so a weaker one may go sooner, and the last ones later. A method that has no value for it is given r²SCAN+rVV10's in the fates. Those and the uptakes are a freshly dosed layer's, before any co-reactant. A star marks what is bound to the surface, and ·H a molecule or ligand that has taken up a hydrogen.", "rates": {"about": "Rates are by transition-state theory, from each named method's energies on r²SCAN+rVV10's structures, with a value for each temperature. The spread is the range of the methods' logarithms. rev-vdW-DF2 and optB88-vdW are close kin, so their agreement shows little. Gases are ideal, with their translation, rigid rotation, symmetry number and spin. Calculated vibrations are r²SCAN+rVV10's harmonic ones, of the whole molecule and of the surface's light atoms that it engages. A small imaginary one counts as real, and any under 50 cm⁻¹ is raised to that. Vibrations from the clean face are r²SCAN+rVV10's harmonic ones for the same sort of state without the inhibitor, so they leave out any entropy that crowding takes. Estimated vibrations come from a rule of ours, which turns a gas's rigid motions into soft vibrations and is fitted to calculated ones, so their prefactors are only typical ones. On 919 calculated states, most of them outside that fit, it misses the free energy's thermal part by 12% on average (about 13-fold in a rate at 280 °C), and by far more with bulky ligands, so it's shifted to match a like calculated state where there is one. Every site is taken to cover 0.2 nm², to match the calculated one, to ignore its neighbours and to trap each molecule that strikes it while it's empty. Desorption follows from that by detailed balance. “At once” marks a constant over kT/h, about 10¹³ s⁻¹, where this theory fails and no spread is given. A reaction's rate is how fast an unreacted site is converted for good, if that were its only reaction. A product can fall back until its by-product leaves, or until a further step uses it up, which is assumed to take a second. Only the time that a site spends unreacted is counted, so a rate can exceed that step's. A layer's group that leaves as a molecule counts as lost only once it's in the gas. An H atom that splits off an arriving molecule on a metal is assumed not to return. The rate includes the wait for a molecule, so it can't exceed the collisions, and methods that all reach that limit may still differ on the barrier. Tunnelling, other conformers and a weakly bound molecule's free gliding are left out, so the spread isn't the whole error. These are single steps on an ideal face, and not rates of growth.", "celsius": [150, 250, 350], "pressures_Pa": {"precursor": 10, "inhibitor": 100, "co-reactant": 100}}, "surfaces": {"Cu(111)": {"is": "bare Cu(111)", "work_function_eV": {"r²SCAN+rVV10": 4.93}}, "SnO₂": {"is": "hydroxylated rutile SnO₂(110), with 4.7 terminal OH and 4.7 bridging OH per nm²", "note": "Binding on this face changes with the number of layers. On the bare slab, split water is bound about 0.1 eV (6%) more weakly than with five or six.", "slab's_band_edges_from_the_vacuum_eV": {"r²SCAN+rVV10": {"highest_filled": -7.49, "lowest_empty": -5.2}, "HSE06-D3(BJ)": {"highest_filled": -8.39, "lowest_empty": -5.0}}}}, "precursor_on_the_clean_surfaces": {"Cu(111)": {"cell": "0.88 nm², 64 atoms before the gas, 4×4 k-points and 510 eV", "whole_molecule": {"held_by": "4 bonds between its Hf and the face's Cu and 3 bonds between its Cl and the face's Cu", "shortest_distances_Å": {"its Hf to the face's Cu": 2.51, "its Cl to the face's Cu": 2.43}, "its_most_stretched_bond": "Hf–Cl, by 8%", "bader_charge_of_the_bound_molecule_e": -0.3, "binding_energy_eV": {"r²SCAN+rVV10": -1.24, "rev-vdW-DF2": -0.72, "optB88-vdW": -0.78, "spread": "0.52 eV (42%)"}, "vibrations": "calculated", "desorption": {"log10_prefactor_per_second_at_250_C": 16.5, "log10_rate_constant_per_second": {"r²SCAN+rVV10": [3.0, 5.6, 7.4], "rev-vdW-DF2": [9.2, 10.6, 11.6], "optB88-vdW": [8.5, 10.1, 11.1], "spread": [6.2, 5.0, 4.2]}}}, "fastest_reaction_by_r²SCAN+rVV10_at_250_C": {"equation": "HfCl₄ → HfCl₃* + Cl*", "doubts": ["Some of these results are doubtful; see the notes after them."], "sort": "scission of its Hf–Cl bond", "lengths_at_its_top_Å": {"Hf–Cl, parting": 2.95}, "bader_charge_of_the_gas's_atoms_at_its_end_e": -0.21, "reaction_energy_eV": {"r²SCAN+rVV10": -1.19, "rev-vdW-DF2": -0.71, "optB88-vdW": -0.77, "spread": "0.48 eV (40%)"}, "vibrations": "calculated", "log10_prefactor_per_second_at_250_C": 12.8, "notes_on_the_results": {"doubts": ["By r²SCAN+rVV10 at 250 °C its product mostly falls back, so its rate rests on the assumed further step, and would be higher if that is quicker, as when its parts move apart on the metal or one of them desorbs."]}}}, "SnO₂": {"cell": "1.29 nm², 180 atoms before the gas, 1×1 k-points and 540 eV", "whole_molecule": {"held_by": "2 bonds between its Hf and the face's O and 3 hydrogen bonds between its Cl and the face's H", "shortest_distances_Å": {"its Hf to the face's O": 2.2, "its Cl to the face's H": 2.04}, "its_most_stretched_bond": "Hf–Cl, by 9%", "bader_charge_of_the_bound_molecule_e": -0.05, "binding_energy_eV": {"r²SCAN+rVV10": -1.91, "rev-vdW-DF2": -1.42, "optB88-vdW": -1.66, "HSE06-D3(BJ)": -2.13, "ωB97M-V": -2.15, "spread": "0.73 eV (38%)"}, "vibrations": "calculated", "desorption": {"log10_prefactor_per_second_at_250_C": 16.8, "log10_rate_constant_per_second": {"r²SCAN+rVV10": [-4.9, -0.7, 2.0], "rev-vdW-DF2": [0.9, 3.9, 6.0], "optB88-vdW": [-2.0, 1.6, 4.0], "HSE06-D3(BJ)": [-7.5, -2.9, 0.3], "ωB97M-V": [-7.8, -3.1, 0.1], "spread": [8.7, 7.0, 5.9]}}}, "fastest_reaction_by_r²SCAN+rVV10_at_250_C": {"equation": "O–H* + HfCl₄ → O–HfCl₃* + HCl", "sort": "exchange of its Cl with the face's O–H", "lengths_at_its_top_Å": {"O–H, parting": 1.08, "H–Cl, forming": 1.7, "Hf–O, forming": 2.04}, "reaction_energy_with_the_by_product_in_the_gas_eV": {"r²SCAN+rVV10": -0.77, "rev-vdW-DF2": -0.49, "optB88-vdW": -0.65, "HSE06-D3(BJ)": -1.0, "spread": "0.51 eV (66%)"}, "desorption_barrier_of_the_by_product_eV": {"r²SCAN+rVV10": 0.42, "rev-vdW-DF2": 0.37, "optB88-vdW": 0.43, "HSE06-D3(BJ)": 0.41, "spread": "0.06 eV (14%)"}, "vibrations": "calculated", "log10_prefactor_per_second_at_250_C": 11.9}}}, "inhibitor_on_the_clean_surfaces": {"Cu(111)": {"cell": "0.88 nm², 64 atoms before the gas, 4×4 k-points and 510 eV", "whole_molecule": {"held_by": "1 bond between its S and the face's Cu", "shortest_distances_Å": {"its S to the face's Cu": 2.34}, "bader_charge_of_the_bound_molecule_e": 0.05, "binding_energy_eV": {"r²SCAN+rVV10": -1.14, "rev-vdW-DF2": -0.9, "optB88-vdW": -1.0, "spread": "0.24 eV (21%)"}, "vibrations": "calculated", "desorption": {"log10_prefactor_per_second_at_250_C": 17.3, "log10_rate_constant_per_second": {"r²SCAN+rVV10": [4.6, 7.0, 8.7], "rev-vdW-DF2": [7.4, 9.3, 10.6], "optB88-vdW": [6.3, 8.4, 9.9], "spread": [2.8, 2.3, 1.9]}}}, "fastest_reaction_by_r²SCAN+rVV10_at_250_C": {"equation": "BuSH → SBu* + H*, by S–H scission", "doubts": ["Some of these results are doubtful; see the notes after them."], "sort": "scission of its S–H bond", "lengths_at_its_top_Å": {"S–H, parting": 1.67}, "bader_charge_of_the_gas's_atoms_at_its_end_e": -0.68, "reaction_energy_eV": {"r²SCAN+rVV10": -1.89, "rev-vdW-DF2": -1.42, "optB88-vdW": -1.44, "spread": "0.47 eV (25%)"}, "vibrations": "calculated", "log10_prefactor_per_second_at_250_C": 13.1, "notes_on_the_results": {"doubts": ["Its reaction energy is that of a lower form of the product, to which no way was calculated."]}}, "other_reactions": [{"equation": "BuSH → SH* + C₄H₉*", "doubts": ["Some of these results are doubtful; see the notes after them."], "r²SCAN+rVV10": {"reaction_energy_eV": -1.34}, "notes_on_the_results": {"doubts": ["At 250 °C its product mostly falls back.", "Its reaction energy is that of a lower form of the product, to which no way was calculated."]}}]}, "SnO₂": {"cell": "1.29 nm², 180 atoms before the gas, 1×1 k-points and 540 eV", "whole_molecule": {"held_by": "1 hydrogen bond between its S and the face's H", "shortest_distances_Å": {"its S to the face's H": 2.29}, "bader_charge_of_the_bound_molecule_e": 0.05, "binding_energy_eV": {"r²SCAN+rVV10": -0.67, "rev-vdW-DF2": -0.6, "optB88-vdW": -0.8, "HSE06-D3(BJ)": -0.71, "spread": "0.20 eV (30%)"}, "vibrations": "calculated", "desorption": {"log10_prefactor_per_second_at_250_C": 17.1, "log10_rate_constant_per_second": {"r²SCAN+rVV10": [10.4, 11.7, 12.6], "rev-vdW-DF2": [11.3, 12.4, "at once"], "optB88-vdW": [8.9, 10.5, 11.6], "HSE06-D3(BJ)": [9.9, 11.3, 12.2], "spread": [2.4, 1.9, null]}}}, "fastest_reaction_by_r²SCAN+rVV10_at_250_C": {"equation": "OH* + BuSH → SBu* + H₂O", "sort": "condensation of its S–H with the face's O–H group", "lengths_at_its_top_Å": {"S–H, parting": 1.9, "H–O, forming": 1.02, "Sn–S, forming": 3.11}, "reaction_energy_with_the_by_product_in_the_gas_eV": {"r²SCAN+rVV10": -0.14, "rev-vdW-DF2": -0.15, "optB88-vdW": -0.26, "HSE06-D3(BJ)": -0.37, "spread": "0.23 eV (164%)"}, "the_same_with_the_product_settled_to_a_lower_form_which_the_rates_do_not_use_eV": {"r²SCAN+rVV10": -0.26, "rev-vdW-DF2": -0.26, "optB88-vdW": -0.36, "HSE06-D3(BJ)": -0.49, "spread": "0.23 eV (88%)"}, "desorption_barrier_of_the_by_product_eV": {"r²SCAN+rVV10": 0.58, "rev-vdW-DF2": 0.52, "optB88-vdW": 0.56, "HSE06-D3(BJ)": 0.55, "spread": "0.06 eV (10%)"}, "vibrations": "calculated", "log10_prefactor_per_second_at_250_C": 11.3}}}, "inhibitor_layers": {"Cu(111)": {"form": "a layer of C₄H₉S from BuSH, held by S–Cu bonds (BuSH → C₄H₉S* + ½ H₂)", "molecules_in_the_cell": 9, "molecules_per_nm2": 6.1, "height_Å": 7.9, "bonds_to_the_face": {"S–Cu": {"for_each_molecule": 3.0, "mean_Å": 2.31}}, "share_of_the_face_hidden_from_above": 0.97, "widest_opening_from_above_Å": 0.4, "widest_opening_with_one_missing_Å": 2.2, "energy_of_adding_the_first_eV": {"r²SCAN+rVV10": -1.59, "rev-vdW-DF2": -1.2, "optB88-vdW": -1.23, "spread": "0.39 eV (25%)"}, "loss_by_heat": {"equation": "C₄H₉S* → C₄H₉* + S*", "doubts": ["Some of these results are doubtful; see the notes after them."], "reaction_energy_eV": {"r²SCAN+rVV10": 1.39, "rev-vdW-DF2": 1.29, "optB88-vdW": 1.25, "spread": "0.14 eV (10%)"}, "vibrations": "calculated and estimated", "log10_rate_of_crossing_its_top_per_molecule_per_second": {"r²SCAN+rVV10": [-5.1, -1.6, 0.7], "rev-vdW-DF2": [-3.7, -0.5, 1.7], "optB88-vdW": [-3.4, -0.3, 1.9], "spread": [1.7, 1.3, 1.2]}, "notes_on_the_results": {"doubts": ["By r²SCAN+rVV10 at 250 °C its product mostly falls back, so its rate of crossing is an upper limit on its decomposing by this path.", "In C₄H₉S* → C₄H₉* + S* nothing was followed to the gas. Its products lie where the path ended, which may be far above their lowest places. So the molecule may decompose nearly as fast as it crosses that top."]}}, "loss_by_H₂O": {"equation": "C₄H₉S* + H₂O → BuSH + OH*", "doubts": ["Some of these results are doubtful; see the notes after them."], "reaction_energy_with_the_by_product_in_the_gas_eV": {"r²SCAN+rVV10": 1.75, "rev-vdW-DF2": 1.65, "optB88-vdW": 1.76, "spread": "0.11 eV (6%)"}, "the_same_with_the_product_settled_to_a_lower_form_which_the_rates_do_not_use_eV": {"r²SCAN+rVV10": 1.51, "rev-vdW-DF2": 1.42, "optB88-vdW": 1.52, "spread": "0.10 eV (7%)"}, "vibrations": "calculated", "notes_on_the_results": {"doubts": ["A stretch of its way has no located saddle, and a higher one may lie there.", "This is of H₂O's binding. No bound state of the whole molecule was found."]}}}, "SnO₂": {"form": "a layer of C₄H₉S from BuSH, held by S–Sn bonds, in place of some of the face's OH (BuSH + OH* → C₄H₉S* + H₂O)", "molecules_in_the_cell": 4, "molecules_per_nm2": 3.1, "height_Å": 4.2, "bonds_to_the_face": {"S–Sn": {"for_each_molecule": 1.0, "mean_Å": 2.48}}, "share_of_the_face_hidden_from_above": 0.9, "widest_opening_from_above_Å": 1.3, "widest_opening_with_one_missing_Å": 4.3, "face's_protons_left_in_the_cell": {"O–H": 8}, "energy_of_adding_the_first_eV": {"r²SCAN+rVV10": -0.26, "rev-vdW-DF2": -0.27, "optB88-vdW": -0.37, "HSE06-D3(BJ)": -0.49, "spread": "0.23 eV (88%)"}, "notes_on_the_results": {"doubts": ["By r²SCAN+rVV10 this form wouldn't be taken up in 100 s at 100 Pa and then stay for a second, between 100 and 300 °C, so the layer may not form."]}}}, "precursor_on_a_full_layer": {"Cu(111)": {"note": "These take the layer as given, though r²SCAN+rVV10 doesn't show it to stay at 350 °C.", "cell": "1.48 nm², with 234 atoms in the slab and its layer, 2×2 k-points and a cutoff of 510 eV", "whole_molecule": {"held_by": "no bond or hydrogen bond, going by distances", "shortest_distances_Å": {"its Hf to an inhibitor's H": 2.91}, "height_of_its_Hf_above_the_undisturbed_layer's_highest_heavy_atom_Å": 3.7, "bader_charge_of_the_bound_molecule_e": -0.02, "binding_energy_eV": {"r²SCAN+rVV10": -0.3, "rev-vdW-DF2": -0.29, "optB88-vdW": -0.44, "spread": "0.15 eV (50%)"}, "vibrations": "estimated", "desorption": {"log10_rate_constant_per_second": {"r²SCAN+rVV10": ["at once", "at once", "at once"], "rev-vdW-DF2": ["at once", "at once", "at once"], "optB88-vdW": [12.5, "at once", "at once"]}}}, "fastest_reaction_by_r²SCAN+rVV10_at_250_C": {"equation": "HfCl₄ → HfCl₃* + Cl*", "doubts": ["Its way in between the inhibitors wasn't followed all the way from the gas, and may have a higher point.", "Some of these results are doubtful; see the notes after them."], "sort": "scission of its Hf–Cl bond", "lengths_at_its_top_Å": {"Hf–Cl, parting": 3.44}, "vibrations": "from the clean face and estimated", "log10_prefactor_per_second_at_250_C": 12.7, "notes_on_the_results": {"doubts": ["Its product is a neutral HfC₄H₉SCl₃ with no bond to the face or the layer, which could desorb. That wasn't calculated, so its rate isn't that of anything's staying, and leaves out any escape before that product falls back.", "The search moved inhibitors by up to 2.3 Å across the face, and the energies include that. No barrier to those moves was calculated, so the layer may block more than this shows.", "Other bonds changed too, or an inhibitor was pushed up, and the energies include that."]}}}, "SnO₂": "It wasn't calculated, since this layer isn't shown to stay at any of these temperatures, by any of the methods."}, "precursor_on_a_layer_with_one_molecule_missing": {"Cu(111)": {"note": "These take the layer as given, though r²SCAN+rVV10 doesn't show it to stay at 350 °C.", "cell": "1.48 nm², with 220 atoms in the slab and its layer, 2×2 k-points and a cutoff of 510 eV", "not_searched": ["The products of scission of its Hf–Cl bond didn't keep their bonds as DFT relaxed them."], "whole_molecule": {"held_by": "no bond or hydrogen bond, going by distances", "shortest_distances_Å": {"its Hf to an inhibitor's H": 3.04}, "height_of_its_Hf_above_the_undisturbed_layer's_highest_heavy_atom_Å": 1.5, "bader_charge_of_the_bound_molecule_e": 0.01, "binding_energy_eV": {"r²SCAN+rVV10": -0.52, "rev-vdW-DF2": -0.45, "optB88-vdW": -0.69, "spread": "0.24 eV (46%)"}, "vibrations": "estimated", "desorption": {"log10_prefactor_per_second_at_250_C": 16.5, "log10_rate_constant_per_second": {"r²SCAN+rVV10": [11.6, 12.6, "at once"], "rev-vdW-DF2": [12.4, "at once", "at once"], "optB88-vdW": [9.6, 10.9, 11.8], "spread": [2.8, null, null]}}}}, "SnO₂": "It wasn't calculated, since this layer isn't shown to stay at any of these temperatures, by any of the methods."}, "comparison": {"about": "These are calculated steps on ideal slabs, and no forecast of whether or where a film grows, even where the methods agree. A rule that we built on such steps called 22 of 50 published cases of selective deposition rightly (44%), where always saying “no selectivity” gets 25. What follows comes from the same states as the rates above. The precursor's uptake is how often an empty site gains it for at least a second. Where the bound molecule stays that long, every collision is assumed to count, less any that a calculated saddle before that state turns back. Otherwise it's the collisions times the chance of its likeliest reaction that leaves its central atom there. It has a range where a product can fall back or carry that atom off, or where the whole molecule, if it ignored its neighbours, would fill most sites but leaves within a second, as the further step that uses that state up takes a second or no time. Where r²SCAN+rVV10 has a by-product leave within that second, its calculated exit is the further step, and gives no range. By our own criterion the inhibitor stays where a lone molecule takes the layer's form within 100 s at 100 Pa, and then can't return to the gas within a second. A form that loses an H to a metal, or an acidic one to a bare metallic nitride's N or a metal's adsorbed O (whose hop to the metal is assumed), stays instead unless it's over 0.2 eV uphill in free energy, with that H adsorbed or gone as H₂ at 0.1 Pa, and always where we lack the H's energy. The layer is then taken to be complete, unless heat removes one of its molecules, or takes one over the top of a scission on a metal (other than a β hydrogen's), within a second, which may only thin it, and the precursor then has no rate. Nor has it where a form that wouldn't last crosses such a top, or loses one of two fragments other than H, sooner than it returns to the gas. Otherwise, where no form stays the surface is taken to be clean, though a few molecules may still break there, and where only another form does, whose layer wasn't calculated, the precursor has no rate. A layer is full by our own cut-off on what a further molecule gains, and a missing molecule's site is as it was before the inhibitor came. Further bonds, cross-links and reactions of a molecule's leftover ligands are left out, and only a few sorts of loss were searched. A form that has given off a by-product is assumed not to return, though on a hydroxylated oxide it might, by taking a neighbouring OH's proton.", "the_inhibitor's_fate": {"Cu(111)": {"r²SCAN+rVV10": ["stays", "stays", "may decompose"], "rev-vdW-DF2": ["stays", "stays", "may decompose"], "optB88-vdW": ["stays", "stays", "thins or decomposes"]}, "SnO₂": {"r²SCAN+rVV10": ["reacts too slowly to stay", "reacts too slowly to stay", "reacts too slowly to stay"], "rev-vdW-DF2": ["reacts too slowly to stay", "reacts too slowly to stay", "reacts too slowly to stay"], "optB88-vdW": ["reacts too slowly to stay", "reacts too slowly to stay", "reacts too slowly to stay"], "HSE06-D3(BJ)": ["reacts too slowly to stay", "reacts too slowly to stay", "reacts too slowly to stay"]}}, "log10_of_the_precursor's_uptake_on_Cu(111)_over_that_on_SnO₂": {"without the inhibitor": {"r²SCAN+rVV10": ["-3.0 to 0.0", "-5.5 to 0.0", "-7.2 to 0.0"], "rev-vdW-DF2": ["-8.8 to 0.0", "-10.2 to 0.0", "-11.0 to 0.0"], "optB88-vdW": ["-8.1 to 0.0", "-9.6 to 0.0", "-10.6 to 0.0"], "spread": [5.8, 4.7, 3.8]}}, "at_250_C": {"the inhibitor": "By r²SCAN+rVV10, on Cu(111) the inhibitor stays, and on SnO₂ it reacts too slowly to stay. On Cu(111) heat breaks up a better-held molecule of the layer in very roughly 10^2 s (C₄H₉S* → C₄H₉* + S*, +1.4 eV), though its fragments lie so high, where its path ended, that they would nearly always rejoin. What that leaves can differ from the calculated gap.", "without the inhibitor": "By r²SCAN+rVV10, on Cu(111) the precursor is taken up by reacting (HfCl₄ → HfCl₃* + Cl*), at about 10^-1 s⁻¹, or at about 10^4 s⁻¹ if that product, which can fall back, is used up at once. On SnO₂ the precursor binds by 1.9 eV and stays, and is assumed to be taken up at every collision, which is an upper limit, as any barrier on its way in is left out. Its calculated uptake is left undecided between the two by all 3 methods."}}, "run_times": {"about": "Measured hours of all the calculations that this pair draws on, most of which other records share. A card is a GPU.", "programs": ["dft", "dft", "PET-MAD-S 1.6.0", "dft-python", "simple-dftd3 1.7"], "r²SCAN+rVV10": {"core_hours": 1151.44}, "rev-vdW-DF2": {"core_hours": 182.09}, "optB88-vdW": {"core_hours": 186.78}, "HSE06-D3(BJ)": {"core_hours": 84.95}, "ωB97M-V": {"core_hours": 12.52}, "searches, and other runs": {"core_hours": 871.75, "card_hours": 0.2}}}